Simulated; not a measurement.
{"series": "Knocking Si, kicked with any ligands of its own, off Si(111), with one Cl on each top Si atom, along the normal, after a modification (Cl replaced by F)", "what_changes": "the coverage, and with it the site", "about": "These values are gathered from the members' own records, and the series may have further members that aren't given here. A pair of members is compared in the methods that have both. The methods disagree on it if two put it in opposite orders, each by more than any stated margin, and it's otherwise too close to tell if one is within that margin. Signs are counted likewise. A percentage is null where the mean size is within the margin. Agreement between methods doesn't show that they're right.", "quantities": [{"quantity": "the least kick that takes it off, in eV", "methods_and_checks": ["Molecular dynamics in r²SCAN in VASP, on few k-points, with each threshold found to within 3%. Where surfaces are compared, each has one site, chosen for its few bonds to the host, and beside a foreign atom if any is. It needn't be the easiest site. A group's atoms all get the same velocity, and the threshold for a recoil of just one of them could be quite different. A sample was searched again in other functionals. Three thresholds in r²SCAN were checked against electron-beam damage. A threshold's largest part is the energy to free an atom, which was checked by 24 elements' cohesive energies, without zero-point or spin–orbit terms. In r²SCAN those are a mean of 0.36 eV (6%) off, and the differences between elements 0.51 eV (25%), of which 94% have the right sign. The three thresholds meet the marks that were set beforehand, but those differences miss theirs, of 20%, so a comparison between elemental solids is rough."], "members": [{"member": "none: SiCl from atom 45, with 3 bonds to Si", "r²SCAN": 8.37}, {"member": "3 in the cell, or 2.6 per nm²: SiF from atom 38, with 3 bonds to Si", "r²SCAN": 7.38}, {"member": "6 in the cell, or 5.2 per nm²: SiF from atom 37, with 3 bonds to Si", "r²SCAN": 7.34}, {"member": "9 in the cell, or 7.8 per nm²: SiF from atom 54, with 3 bonds to Si", "r²SCAN": 7.3}]}, {"quantity": "the frozen removal energy, in eV", "methods_and_checks": ["In VASP, on few k-points. The energy to take the kicked atoms far away with every atom frozen, theirs and the slab's, as single points on the r²SCAN structure. The slab and the free atoms are each neutral, and each the lowest that a few starting spins led to. The other methods start from r²SCAN's electronic states, and only rVV10 has long-range dispersion. Nothing relaxes, so it's more than a desorption energy. It can't be measured."], "members": [{"member": "none: SiCl from atom 45, with 3 bonds to Si", "r²SCAN": 6.14, "r²SCAN+rVV10": 6.44, "PBEsol": 5.94, "RPBE": 5.08, "HSE06": 6.22}, {"member": "3 in the cell, or 2.6 per nm²: SiF from atom 38, with 3 bonds to Si", "r²SCAN": 6.18, "r²SCAN+rVV10": 6.39, "PBEsol": 5.97, "RPBE": 5.24, "HSE06": 6.27}, {"member": "6 in the cell, or 5.2 per nm²: SiF from atom 37, with 3 bonds to Si", "r²SCAN": 6.13, "r²SCAN+rVV10": 6.33, "PBEsol": 5.93, "RPBE": 5.22, "HSE06": 6.24}, {"member": "9 in the cell, or 7.8 per nm²: SiF from atom 54, with 3 bonds to Si", "r²SCAN": 6.08, "r²SCAN+rVV10": 6.26, "PBEsol": 5.89, "RPBE": 5.19, "HSE06": 6.21}], "agreement": {"margin": 0.1, "all methods": {"on_each_member's_sign": {"agree": 4, "disagree": 0}, "on_each_pair's_order": {"agree": 0, "disagree": 2, "too_close_to_tell": 4}}, "r²SCAN+rVV10 against r²SCAN": {"on_each_member's_sign": {"agree": 4, "disagree": 0}, "on_each_pair's_order": {"agree": 0, "disagree": 0, "too_close_to_tell": 6}, "mean_difference": 0.223, "mean_absolute_difference_as_percent_of_the_mean_size": 3.6, "mean_absolute_difference_in_changes_between_members_as_percent_of_their_mean_size": null}, "PBEsol against r²SCAN": {"on_each_member's_sign": {"agree": 4, "disagree": 0}, "on_each_pair's_order": {"agree": 0, "disagree": 0, "too_close_to_tell": 6}, "mean_difference": -0.2, "mean_absolute_difference_as_percent_of_the_mean_size": 3.3, "mean_absolute_difference_in_changes_between_members_as_percent_of_their_mean_size": null}, "RPBE against r²SCAN": {"on_each_member's_sign": {"agree": 4, "disagree": 0}, "on_each_pair's_order": {"agree": 0, "disagree": 0, "too_close_to_tell": 6}, "mean_difference": -0.95, "mean_absolute_difference_as_percent_of_the_mean_size": 15.5, "mean_absolute_difference_in_changes_between_members_as_percent_of_their_mean_size": null}, "HSE06 against r²SCAN": {"on_each_member's_sign": {"agree": 4, "disagree": 0}, "on_each_pair's_order": {"agree": 0, "disagree": 0, "too_close_to_tell": 6}, "mean_difference": 0.103, "mean_absolute_difference_as_percent_of_the_mean_size": 1.7, "mean_absolute_difference_in_changes_between_members_as_percent_of_their_mean_size": null}}}]}